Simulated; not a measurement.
{"formula": "KTl2YCl6", "space_group": "P2_1/c", "property": "electric field gradients and quadrupole couplings", "method": {"name": "r²SCAN+rVV10", "program": "dft", "known_error": "In our tests on 74 crystals, 83 quadrupole couplings of various elements lay typically 10% from the measured ones, and within 25% four times in five, though small ones can be far off."}, "notes": ["The gradients are for atoms at rest. Vzz is the tensor's principal value of largest size. A coupling is the size of eQVzz/h, for the isotope's tabulated quadrupole moment Q (Stone, IAEA, INDC(NDS)-0833, 2021). A site's number counts its element's sites in the structure's order.", "Spin–orbit coupling is left out, which can move the gradients at and beside Tl. In our tests it moved some heavy elements' by next to nothing, and Bi's in Bi₂Se₃ by over half.", "We haven't compared a gradient at Tl with measurement, so the known error doesn't cover it.", "The remaining notes are on the crystal's structure and ground state.", "The gap of a halide in r²SCAN+rVV10 is typically 25 to 35% too narrow, by our tests.", "With spin–orbit coupling a gap in r²SCAN+rVV10 is usually too narrow, so it needn't be nearer the real one than the gap without."], "structure": {"cell": {"a": 7.132, "b": 8.07, "c": 12.377, "beta": 121.6}, "sites": [["K", "2a", 0, 0, 0], ["Tl", "4e", 0.2072, 0.0843, 0.7439], ["Y", "2d", 0.5, 0, 0.5], ["Cl", "4e", 0.1463, 0.1639, 0.4558], ["Cl", "4e", 0.277, 0.7194, 0.4331], ["Cl", "4e", 0.3946, 0.0508, 0.2644]], "relaxed_in": "r²SCAN+rVV10", "starting_structure": "a calculated one from the Alexandria database"}, "values": {"sites": {"K": {"Vzz_1e21_V_per_m2": 1.06, "asymmetry": 0.28, "isotope": "39K", "quadrupole_coupling_size_MHz": 1.55, "highest_NQR_line_MHz": 0.783}, "Tl": {"Vzz_1e21_V_per_m2": 4.04, "asymmetry": 0.66}, "Y": {"Vzz_1e21_V_per_m2": 0.52, "asymmetry": 0.1}, "Cl1": {"Vzz_1e21_V_per_m2": 2.06, "asymmetry": 0.46, "Vzz_axis": "towards a neighbouring Y", "isotope": "35Cl", "quadrupole_coupling_size_MHz": 4.07, "highest_NQR_line_MHz": 2.11}, "Cl2": {"Vzz_1e21_V_per_m2": 3.65, "asymmetry": 0.56, "Vzz_axis": "towards a neighbouring Y", "isotope": "35Cl", "quadrupole_coupling_size_MHz": 7.2, "highest_NQR_line_MHz": 3.78}, "Cl3": {"Vzz_1e21_V_per_m2": -3.01, "asymmetry": 0.43, "Vzz_axis": "at 89° to its shortest bond (to Y)", "isotope": "35Cl", "quadrupole_coupling_size_MHz": 5.95, "highest_NQR_line_MHz": 3.06}}}, "ground_state": {"method": "r²SCAN+rVV10", "program": "dft", "energy_above_hull_meV_per_atom": 24, "magnetic_order": "none"}, "notes_on_the_results": {"notes": ["By Löwdin's projections, Cl1's p orbital along the axis of Vzz holds 1.82 electrons, and the two across it 1.85 each on average; Cl2's p orbital along the axis of Vzz holds 1.80 electrons, and the two across it 1.87 each on average; Cl3's p orbital along the axis of Vzz holds 1.88 electrons, and the two across it 1.81 each on average. These counts move charge from anions to cations, so they compare only between sites with like neighbours, and to about 0.03 electron. In our tests an imbalance of under 0.2 electron followed the gradient poorly."]}, "run_times": {"this_property": ["r²SCAN+rVV10 single point with electric field gradients (20 atoms, 72 k-points): 19 s on 16 vCPUs (Intel Xeon).", "r²SCAN+rVV10 single point (20 atoms, 72 k-points): 23 s on 16 vCPUs (Intel Xeon).", "Together these used 11 vCPU-minutes."]}}